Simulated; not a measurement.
{"formula": "BaHf4Se8", "space_group": "R-3m", "property": "electric field gradients and quadrupole couplings", "method": {"name": "r²SCAN+rVV10", "program": "dft", "known_error": "In our tests on 74 crystals, 83 quadrupole couplings of various elements lay typically 10% from the measured ones, and within 25% four times in five, though small ones can be far off."}, "notes": ["The gradients are for atoms at rest. Vzz is the tensor's principal value of largest size. A coupling is the size of eQVzz/h, for the isotope's tabulated quadrupole moment Q (Stone, IAEA, INDC(NDS)-0833, 2021). A site's number counts its element's sites in the structure's order.", "Spin–orbit coupling is left out, which can move the gradients at and beside Hf. In our tests it moved some heavy elements' by next to nothing, and Bi's in Bi₂Se₃ by over half."], "caution": "Some of these results are doubtful; see the notes after them.", "values": {"sites": {"Ba": {"Vzz_1e21_V_per_m2": -7.93, "asymmetry": 0.0, "Vzz_axis": "along c", "isotope": "137Ba", "quadrupole_coupling_size_MHz": 45.3, "highest_NQR_line_MHz": 22.6}, "Hf1": {"Vzz_1e21_V_per_m2": -8.59, "asymmetry": 0.0, "isotope": "177Hf", "quadrupole_coupling_size_MHz": 700, "highest_NQR_line_MHz": 150}, "Hf2": {"Vzz_1e21_V_per_m2": -7.6, "asymmetry": 0.12, "isotope": "177Hf", "quadrupole_coupling_size_MHz": 619, "highest_NQR_line_MHz": 132}, "Se1": {"Vzz_1e21_V_per_m2": null}, "Se2": {"Vzz_1e21_V_per_m2": -0.53, "asymmetry": 0.35}}}, "structure": {"cell": {"a": 7.485, "c": 23.36}, "sites": [["Ba", "3a", 0, 0, 0], ["Hf", "3b", 0, 0, 0.5], ["Hf", "9d", 0.5, 0, 0.5], ["Se", "6c", 0, 0, 0.2341], ["Se", "18h", 0.164, 0.836, 0.568]], "relaxed_in": "r²SCAN+rVV10", "starting_structure": "a calculated one from the Alexandria database"}, "ground_state": {"method": "r²SCAN+rVV10", "program": "dft", "energy_above_hull_meV_per_atom": 18, "magnetic_order": "none"}, "notes_on_the_results": {"notes": ["In 10²¹ V/m², Vzz comes out as +0.03 (asymmetry 0.00) at Se1. That isn't given as a value, since it changes much with the k-points.", "At Hf1, Hf2 and Se2, a coarser mesh of k-points may change the gradient by up to a quarter, or by 0.04 × 10²¹ V/m² where it is small."]}, "run_times": {"this_property": ["r²SCAN+rVV10 single point with electric field gradients, 2 runs (13 atoms): 17 s (245 k-points) and 24 s (675 k-points) on 16 vCPUs (AMD EPYC)."]}}